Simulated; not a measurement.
{"material": "Ti₂N on InAlP₂(001)", "family": "metallic compounds on III–V and II–VI semiconductors", "design": {"semiconductor": "InAlP2", "face": "(001)", "contact": "Ti2N"}, "name": "Ti₂N on InAlP₂(001)", "semiconductor": "InAlP2", "semiconductor_face": "(001)", "contact": "Ti2N", "contact_structure": "relaxed from COD 1100031", "contact_space_group": "P4_2/mnm", "spin": "none, so any magnetic order is left out", "terminating_element": null, "segregated_element": null, "method": "Periodic cells of alternating semiconductor and contact, each with two interfaces and its own orientation of the contact, which takes the strain. The learned potential PET-MAD chose each cell's endings and arrangement. Our DFT code then relaxed all but the semiconductor's middle in r²SCAN (PAW, 480 eV). A barrier joins r²SCAN's Fermi level to the bulk's HSE06 band edges through the electrostatic potential in that middle, with spin–orbit coupling in the valence edge. It and the interface energy are means of the cell's two interfaces. The interface energy is against the bulk semiconductor and the strained contact, whose strain energy is the learned potential's, at the chemical potentials given, which are in the middle of any range that is left free, and against the pure element for any added atoms. That with no reservoir has each cell at the potentials that favour it least, of those that the two crystals allow with the difference between the two mixed elements held as given. A relaxation has settled once its forces are under 0.12 eV/Å and the next step promises under 0.03 eV, or once they are under 0.35 eV/Å and two steps have gained under 0.03 eV.", "check_against_measurements": {"summary": "This method failed its comparison with measurements on such contacts. Against 47 published barriers of cleanly laid contacts on III–V crystals, nearly all pure metals and two on an antimony-covered face, it was 0.30 eV off (root mean square), and 0.19 eV too low on average. The difference between two contacts on one crystal was 0.22 eV off, which is worse than the 0.17 eV of predicting none, though the difference between two semiconductors under one metal did beat that. These compounds, the ordered alloys and interface energies are unchecked. So these values are this method's, and aren't known to be a real contact's.", "properties": {}}, "notes": ["every interface is clean and at 0 K; the search lets the outer 3 to 4 Å of each crystal mix, which for a reactive metal can take up most or all of the contact, as that may be only 11 Å thick", "the search is short and can miss the lowest arrangement, and the barriers have no image lowering or band bending", "the k-mesh is shifted to leave out the zone's centre, so states at a band's very edge aren't sampled; a negative barrier means that the Fermi level lies in the band, and its size is rough", "VASP supplied the band edges' small steps from the k-mesh to the true extrema, and the spin–orbit shift", "the two mixed elements' chemical potentials differ as the energies of formation of InP and AlP do, or as nearly as the contact allows", "InAlP₂ is an ordered crystal, which stands for the alloy with equal parts"], "caution": "Some of these results are doubtful; see the notes after them.", "electron_barrier_eV": 1.01, "hole_barrier_eV": 1.22, "hse06_band_gap_eV": 2.23, "interface_energy_J_per_m2": 0.56, "interface_energy_with_no_reservoir_J_per_m2": 1.16, "values_are": "means over the cells", "cells_without_a_result": 0, "barrier_standard_error_eV": 0.07, "barrier_standard_error_is": "from the difference between a cell's two interfaces", "chemical_potentials_against_the_elements_eV": {"In": -0.36, "Al": -1.1, "P": -0.36, "Ti": -1.1, "N": -2.2}, "cells": [{"contact_face": "(110)", "contact_strains_percent": [5.7, -3.7], "area_angstrom2": 64.4, "formula": "Al16In16N19P37Ti42", "electron_barrier_eV": 1.02, "hole_barrier_eV": 1.21, "interface_energy_J_per_m2": 0.11, "rough_electron_barriers_at_the_semiconductors_upper_and_lower_faces_from_the_field_in_its_middle_eV": [0.86, 1.19], "k_mesh": [4, 4, 1], "largest_force_eV_per_angstrom": 0.035, "relaxation_settled": true, "thickest_mixed_layer_angstrom": 0.0, "contact_atoms": 61, "contact_atoms_over_3.6_angstrom_from_the_semiconductors": 27, "structure_from_the_learned_potential": {"lattice_angstrom": [[-8.024, 0.0, 0.0], [-4.012, -8.024, 0.0], [1.887, 1.189, 35.751]], "species": ["Ti", "Ti", "N", "Ti", "Ti", "N", "N", "Ti", "Ti", "N", "N", "N", "Ti", "Ti", "Ti", "Ti", "Ti", "Ti", "P", "P", "P", "P", "In", "In", "In", "In", "P", "P", "P", "P", "Al", "Al", "Al", "Al", "P", "P", "P", "P", "In", "In", "In", "In", "P", "P", "P", "P", "Al", "Al", "Al", "Al", "P", "P", "P", "P", "In", "In", "In", "In", "P", "P", "P", "P", "Al", "Al", "Al", "Al", "P", "P", "P", "P", "In", "In", "In", "In", "P", "P", "P", "P", "Al", "Al", "Al", "Al", "P", "P", "P", "P", "P", "N", "Ti", "Ti", "Ti", "Ti", "Ti", "Ti", "Ti", "N", "N", "Ti", "N", "N", "N", "Ti", "Ti", "Ti", "Ti", "N", "Ti", "Ti", "Ti", "Ti", "Ti", "Ti", "Ti", "Ti", "Ti", "Ti", "Ti", "Ti", "N", "N", "N", "N", "N", "N", "Ti", "Ti", "Ti", "Ti", "Ti", "Ti"], "cartesian_positions_angstrom": [[-6.699, -1.898, -14.432], [-9.366, -6.108, -14.494], [-6.02, -8.014, -14.424], [-4.012, -0.749, -14.424], [-4.027, -7.261, -14.388], [-4.681, -2.653, -14.37], [-3.361, -5.352, -14.373], [-2.634, -3.465, -14.391], [-5.408, -4.544, -14.357], [-10.033, -8.012, -14.367], [-8.66, -2.64, -14.334], [-7.396, -5.371, -14.336], [-8.041, -4.014, -12.963], [-1.513, -1.361, -12.928], [-6.523, -6.647, -12.929], [-4.544, -2.589, -12.328], [-3.485, -5.418, -12.327], [-10.025, -8.004, -12.288], [-3.674, -0.388, -11.897], [-4.349, -7.628, -11.882], [-2.182, -3.464, -11.748], [-5.86, -4.538, -11.734], [-9.946, -6.362, -9.917], [-6.102, -1.638, -9.929], [-5.961, -6.419, -9.749], [-2.053, -1.587, -9.749], [-4.111, -1.997, -8.301], [-3.909, -6.013, -8.293], [-8.025, -6.005, -8.291], [-8.012, -2.005, -8.293], [-4.009, -4.002, -7.011], [-8.019, -4.004, -7.0], [-12.015, -8.016, -6.975], [-4.024, 0.003, -6.979], [-2.003, -4.008, -5.704], [-6.012, -4.014, -5.703], [-10.024, -8.024, -5.673], [-6.014, -8.024, -5.702], [-10.03, -6.018, -4.14], [-6.018, -6.018, -4.14], [-6.018, -2.006, -4.14], [-2.006, -2.006, -4.14], [-8.024, -6.018, -2.588], [-4.012, -6.018, -2.588], [-4.012, -2.006, -2.588], [-8.024, -2.006, -2.588], [-8.024, -4.012, -1.294], [-4.012, -4.012, -1.294], [-8.024, -8.024, -1.294], [0.0, 0.0, -1.294], [-2.006, -4.012, 0.0], [-6.018, -4.012, 0.0], [-10.03, -8.024, 0.0], [-6.018, -8.024, 0.0], [-10.03, -6.018, 1.552], [-6.018, -6.018, 1.552], [-6.018, -2.006, 1.552], [-2.006, -2.006, 1.552], [-8.024, -6.018, 3.104], [-4.012, -6.018, 3.104], [-4.012, -2.006, 3.104], [-8.024, -2.006, 3.104], [-8.024, -4.012, 4.398], [-4.012, -4.012, 4.398], [-8.024, -8.024, 4.398], [0.0, 0.0, 4.398], [-2.009, -4.029, 5.692], [-6.011, -3.995, 5.71], [-10.032, -8.066, 5.704], [-6.017, -8.006, 5.708], [-10.152, -6.053, 7.216], [-1.954, -2.008, 7.217], [-6.036, -5.988, 7.261], [-5.949, -2.021, 7.307], [-8.118, -6.028, 8.715], [-7.989, -1.96, 8.808], [-4.07, -5.962, 8.891], [-3.89, -2.122, 8.895], [-3.876, -0.015, 9.941], [-8.578, -3.983, 9.966], [-4.076, -7.99, 10.18], [-3.461, -4.092, 10.353], [-6.061, -7.584, 11.627], [-5.395, -0.851, 11.751], [-10.648, -6.276, 11.834], [-7.226, -4.709, 11.839], [-8.772, -2.018, 11.988], [-3.911, -3.605, 12.268], [-9.753, -4.159, 12.398], [-3.218, -1.723, 12.423], [-8.332, -6.808, 12.425], [-4.803, -5.459, 12.886], [-7.525, -0.2, 12.94], [-6.086, -2.848, 12.95], [-6.231, -7.659, 14.326], [-4.285, -6.884, 14.365], [-5.585, -4.209, 14.413], [-7.558, -4.94, 14.388], [-6.897, -1.547, 14.41], [-2.936, -1.53, 14.423], [-8.262, -6.851, 14.426], [-8.904, -2.283, 14.419], [-3.62, -3.453, 14.486], [-4.953, -0.734, 14.475], [-10.322, -6.092, 14.472], [-9.6, -4.19, 14.448], [-7.623, -0.196, 15.809], [-4.954, -5.567, 15.807], [-6.279, -2.874, 15.836], [-8.155, -6.829, 16.477], [-9.501, -4.153, 16.498], [-2.828, -1.482, 16.482], [-10.862, -6.288, 17.824], [-4.168, -3.616, 17.849], [-5.504, -0.939, 17.844], [-6.879, -4.732, 17.947], [-8.212, -2.055, 17.942], [-5.535, -7.407, 17.93], [-4.856, -5.509, 17.882], [-6.189, -2.835, 17.903], [-7.526, -0.16, 17.879], [-8.871, -5.512, 17.888], [-2.179, -2.83, 17.897], [-3.51, -0.158, 17.887], [-8.221, -6.858, 19.299], [-9.57, -4.186, 19.304], [-2.852, -1.499, 19.305], [-4.794, -5.469, 19.954], [-6.12, -2.805, 19.972], [-7.447, -0.146, 19.955]]}, "structure_relaxed_in_r2scan": {"lattice_angstrom": [[-8.024, 0.0, 0.0], [-4.012, -8.024, 0.0], [1.843, 1.171, 35.699]], "species": ["Ti", "Ti", "N", "Ti", "Ti", "N", "N", "Ti", "Ti", "N", "N", "N", "Ti", "Ti", "Ti", "Ti", "Ti", "Ti", "P", "P", "P", "P", "In", "In", "In", "In", "P", "P", "P", "P", "Al", "Al", "Al", "Al", "P", "P", "P", "P", "In", "In", "In", "In", "P", "P", "P", "P", "Al", "Al", "Al", "Al", "P", "P", "P", "P", "In", "In", "In", "In", "P", "P", "P", "P", "Al", "Al", "Al", "Al", "P", "P", "P", "P", "In", "In", "In", "In", "P", "P", "P", "P", "Al", "Al", "Al", "Al", "P", "P", "P", "P", "P", "N", "Ti", "Ti", "Ti", "Ti", "Ti", "Ti", "Ti", "N", "N", "Ti", "N", "N", "N", "Ti", "Ti", "Ti", "Ti", "N", "Ti", "Ti", "Ti", "Ti", "Ti", "Ti", "Ti", "Ti", "Ti", "Ti", "Ti", "Ti", "N", "N", "N", "N", "N", "N", "Ti", "Ti", "Ti", "Ti", "Ti", "Ti"], "cartesian_positions_angstrom": [[-6.692, -1.901, -14.398], [-9.372, -6.117, -14.427], [-6.023, -8.021, -14.367], [-4.033, -0.738, -14.373], [-4.008, -7.282, -14.352], [-4.66, -2.654, -14.332], [-3.382, -5.364, -14.332], [-2.647, -3.488, -14.343], [-5.402, -4.529, -14.327], [-10.036, -8.02, -14.326], [-8.664, -2.636, -14.31], [-7.395, -5.384, -14.313], [-8.04, -4.017, -12.939], [-1.516, -1.376, -12.913], [-6.524, -6.646, -12.912], [-4.537, -2.564, -12.291], [-3.509, -5.453, -12.289], [-10.036, -8.021, -12.255], [-3.675, -0.333, -11.79], [-4.362, -7.69, -11.778], [-2.174, -3.526, -11.725], [-5.874, -4.49, -11.718], [-9.883, -6.342, -9.946], [-6.166, -1.681, -9.944], [-5.918, -6.383, -9.785], [-2.102, -1.632, -9.788], [-4.14, -2.014, -8.31], [-3.879, -6.007, -8.306], [-7.983, -6.022, -8.303], [-8.065, -2.002, -8.301], [-4.01, -4.01, -7.014], [-8.022, -4.012, -7.007], [-12.018, -8.009, -6.994], [-4.029, -0.015, -6.994], [-2.005, -4.011, -5.7], [-6.016, -4.012, -5.7], [-10.029, -8.023, -5.676], [-6.018, -8.023, -5.703], [-10.03, -6.018, -4.14], [-6.018, -6.018, -4.14], [-6.018, -2.006, -4.14], [-2.006, -2.006, -4.14], [-8.024, -6.018, -2.588], [-4.012, -6.018, -2.588], [-4.012, -2.006, -2.588], [-8.024, -2.006, -2.588], [-8.024, -4.012, -1.294], [-4.012, -4.012, -1.294], [-8.024, -8.024, -1.294], [0.0, 0.0, -1.294], [-2.006, -4.012, 0.0], [-6.018, -4.012, 0.0], [-10.03, -8.024, 0.0], [-6.018, -8.024, 0.0], [-10.03, -6.018, 1.552], [-6.018, -6.018, 1.552], [-6.018, -2.006, 1.552], [-2.006, -2.006, 1.552], [-8.024, -6.018, 3.104], [-4.012, -6.018, 3.104], [-4.012, -2.006, 3.104], [-8.024, -2.006, 3.104], [-8.024, -4.012, 4.398], [-4.012, -4.012, 4.398], [-8.024, -8.024, 4.398], [0.0, 0.0, 4.398], [-2.01, -4.022, 5.695], [-6.01, -3.993, 5.707], [-10.032, -8.075, 5.703], [-6.016, -7.995, 5.705], [-10.139, -6.059, 7.21], [-1.955, -1.995, 7.214], [-6.022, -5.98, 7.267], [-5.957, -2.03, 7.319], [-8.112, -6.003, 8.712], [-7.999, -1.95, 8.817], [-4.053, -5.982, 8.893], [-3.89, -2.103, 8.884], [-3.902, 0.006, 9.924], [-8.593, -3.965, 9.959], [-4.073, -7.999, 10.229], [-3.431, -4.09, 10.306], [-6.124, -7.56, 11.588], [-5.42, -0.856, 11.692], [-10.655, -6.276, 11.81], [-7.252, -4.69, 11.885], [-8.839, -1.95, 11.984], [-3.894, -3.59, 12.263], [-9.788, -4.132, 12.402], [-3.245, -1.705, 12.418], [-8.362, -6.797, 12.411], [-4.796, -5.443, 12.925], [-7.483, -0.212, 12.963], [-6.024, -2.866, 12.974], [-6.216, -7.66, 14.302], [-4.255, -6.874, 14.37], [-5.544, -4.211, 14.428], [-7.542, -4.942, 14.413], [-6.861, -1.557, 14.414], [-2.918, -1.514, 14.402], [-8.253, -6.846, 14.403], [-8.876, -2.286, 14.428], [-3.576, -3.432, 14.489], [-4.921, -0.721, 14.473], [-10.284, -6.075, 14.451], [-9.586, -4.174, 14.434], [-7.594, -0.188, 15.782], [-4.933, -5.57, 15.795], [-6.232, -2.871, 15.82], [-8.173, -6.842, 16.455], [-9.525, -4.172, 16.489], [-2.846, -1.492, 16.467], [-10.881, -6.295, 17.845], [-4.183, -3.625, 17.867], [-5.518, -0.945, 17.856], [-6.892, -4.746, 17.924], [-8.221, -2.073, 17.913], [-5.54, -7.426, 17.908], [-4.874, -5.52, 17.876], [-6.202, -2.847, 17.894], [-7.538, -0.174, 17.87], [-8.886, -5.527, 17.882], [-2.192, -2.84, 17.886], [-3.516, -0.161, 17.879], [-8.224, -6.865, 19.28], [-9.585, -4.192, 19.303], [-2.856, -1.511, 19.3], [-4.842, -5.502, 19.951], [-6.18, -2.83, 19.965], [-7.517, -0.167, 19.948]]}}, {"contact_face": "(210)", "contact_strains_percent": [1.1, -4.5], "area_angstrom2": 96.6, "formula": "Al24In24N36P55Ti73", "electron_barrier_eV": 1.11, "hole_barrier_eV": 1.12, "interface_energy_J_per_m2": 0.74, "k_mesh": [4, 4, 1], "largest_force_eV_per_angstrom": 0.111, "relaxation_settled": true, "thickest_mixed_layer_angstrom": 1.1, "contact_atoms": 109, "contact_atoms_over_3.6_angstrom_from_the_semiconductors": 61, "structure_from_the_learned_potential": {"lattice_angstrom": [[4.012, 8.024, 0.0], [-8.024, 8.024, 0.0], [1.412, -4.702, 37.714]], "species": ["Ti", "Ti", "Ti", "Ti", "Ti", "Ti", "N", "N", "N", "Ti", "Ti", "Ti", "Ti", "Ti", "Ti", "N", "N", "N", "Ti", "Ti", "Ti", "Ti", "Ti", "N", "N", "N", "Ti", "N", "Ti", "Ti", "Ti", "Ti", "Ti", "Ti", "P", "P", "P", "P", "P", "P", "In", "In", "In", "In", "In", "In", "P", "P", "P", "P", "P", "P", "Al", "Al", "Al", "Al", "Al", "Al", "P", "P", "P", "P", "P", "P", "In", "In", "In", "In", "In", "In", "P", "P", "P", "P", "P", "P", "Al", "Al", "Al", "Al", "Al", "Al", "P", "P", "P", "P", "P", "P", "In", "In", "In", "In", "In", "In", "P", "P", "P", "P", "P", "P", "Al", "Al", "Al", "Al", "Al", "Al", "P", "P", "P", "P", "P", "P", "In", "In", "In", "In", "In", "In", "P", "P", "P", "P", "P", "P", "Al", "Al", "Al", "Al", "Al", "Al", "P", "P", "P", "Ti", "P", "P", "P", "N", "P", "Ti", "Ti", "Ti", "Ti", "Ti", "Ti", "N", "N", "N", "Ti", "Ti", "Ti", "Ti", "Ti", "Ti", "N", "N", "N", "N", "Ti", "Ti", "Ti", "Ti", "Ti", "Ti", "N", "N", "N", "Ti", "Ti", "Ti", "Ti", "Ti", "Ti", "N", "N", "N", "Ti", "Ti", "Ti", "Ti", "Ti", "Ti", "N", "N", "N", "Ti", "Ti", "Ti", "Ti", "Ti", "Ti", "N", "N", "N", "Ti", "Ti", "Ti", "Ti", "Ti", "Ti", "N", "N", "N", "Ti", "Ti", "Ti", "Ti", "Ti", "Ti", "N", "N", "N"], "cartesian_positions_angstrom": [[-5.647, 10.794, -15.49], [-6.974, 8.114, -15.477], [-4.307, 13.435, -15.447], [-1.638, 6.823, -15.5], [-0.244, 9.549, -15.464], [-2.961, 4.156, -15.458], [-3.723, 11.429, -15.288], [-2.406, 14.114, -15.272], [-5.072, 8.762, -15.271], [0.889, 5.354, -15.184], [-0.463, 2.677, -15.179], [2.244, 8.039, -15.176], [-1.791, 12.081, -15.13], [-3.144, 9.418, -15.11], [-4.494, 6.727, -15.011], [-1.398, 8.428, -14.268], [-2.774, 5.786, -14.143], [-0.15, 11.116, -14.093], [-1.163, 4.804, -13.235], [0.173, 7.522, -13.246], [-2.716, 14.18, -13.206], [-5.266, 8.969, -13.201], [-3.906, 11.51, -13.182], [2.017, 8.206, -13.117], [-0.59, 2.823, -13.106], [0.664, 5.533, -13.093], [1.516, 10.225, -13.063], [-3.412, 9.555, -13.015], [-2.683, 7.536, -12.939], [1.248, 3.546, -12.888], [-1.462, 10.042, -12.892], [-0.137, 0.872, -12.901], [-4.045, 4.724, -12.871], [2.526, 6.216, -12.719], [-4.785, 6.919, -12.148], [-2.063, 12.096, -11.597], [-2.449, 4.169, -11.237], [-5.207, 12.229, -11.189], [-3.694, 15.363, -11.213], [-1.044, 8.162, -11.183], [-6.168, 9.932, -10.272], [1.981, 9.831, -10.014], [2.138, 6.328, -9.786], [-1.966, 6.19, -9.756], [-1.948, 10.177, -9.729], [-2.166, 13.863, -9.661], [-4.144, 9.984, -8.474], [0.024, 1.999, -8.411], [-4.032, 6.078, -8.294], [0.071, 6.032, -8.279], [0.085, 10.087, -8.241], [-4.074, 13.998, -8.03], [0.023, 3.969, -7.054], [-4.037, 8.083, -7.024], [0.031, 0.065, -6.972], [0.002, 8.058, -6.977], [-4.07, 11.918, -6.974], [-3.977, 4.048, -6.969], [-2.012, 12.014, -5.714], [-5.999, 8.044, -5.679], [1.972, 3.98, -5.679], [2.016, 8.04, -5.691], [-1.964, 4.023, -5.705], [-2.025, 8.03, -5.713], [-2.006, 10.03, -4.14], [-6.018, 6.018, -4.14], [-6.018, 10.03, -4.14], [2.006, 6.018, -4.14], [2.006, 10.03, -4.14], [-2.006, 6.018, -4.14], [0.0, 10.03, -2.588], [-4.012, 6.018, -2.588], [-4.012, 10.03, -2.588], [-4.012, 14.041, -2.588], [0.0, 2.006, -2.588], [0.0, 6.018, -2.588], [0.0, 12.035, -1.294], [-4.012, 8.024, -1.294], [-4.012, 12.035, -1.294], [0.0, 0.0, -1.294], [0.0, 4.012, -1.294], [0.0, 8.024, -1.294], [-2.006, 12.035, 0.0], [-6.018, 8.024, 0.0], [2.006, 4.012, 0.0], [2.006, 8.024, 0.0], [-2.006, 4.012, 0.0], [-2.006, 8.024, 0.0], [-2.006, 10.03, 1.552], [-6.018, 6.018, 1.552], [-6.018, 10.03, 1.552], [2.006, 6.018, 1.552], [2.006, 10.03, 1.552], [-2.006, 6.018, 1.552], [0.0, 10.03, 3.104], [-4.012, 6.018, 3.104], [-4.012, 10.03, 3.104], [-4.012, 14.041, 3.104], [0.0, 2.006, 3.104], [0.0, 6.018, 3.104], [0.0, 12.035, 4.398], [-4.012, 8.024, 4.398], [-4.012, 12.035, 4.398], [0.0, 0.0, 4.398], [0.0, 4.012, 4.398], [0.0, 8.024, 4.398], [-2.003, 12.023, 5.72], [-6.033, 8.022, 5.694], [2.015, 4.007, 5.728], [2.0, 7.993, 5.722], [-2.004, 4.007, 5.636], [-1.999, 8.07, 5.693], [-1.894, 6.015, 7.156], [1.916, 10.058, 7.192], [-5.977, 6.028, 7.245], [-6.075, 10.007, 7.269], [-1.974, 10.044, 7.32], [1.91, 5.998, 7.327], [-3.9, 5.948, 8.682], [-4.049, 9.85, 8.817], [-0.136, 2.082, 8.782], [-3.958, 14.014, 8.83], [-0.074, 5.839, 8.859], [0.052, 10.078, 8.921], [-4.322, 11.877, 9.952], [0.148, 7.9, 9.945], [-3.541, 7.843, 10.058], [3.818, 8.14, 9.99], [-4.088, 4.129, 10.216], [-0.451, 3.57, 10.657], [1.717, 4.318, 11.095], [-1.59, 8.114, 11.486], [-2.378, 11.793, 11.381], [-3.238, 14.16, 11.416], [2.01, 7.522, 11.407], [-5.078, 6.991, 11.597], [-2.314, 4.937, 11.803], [-0.531, 2.385, 12.142], [0.26, 10.4, 12.607], [-0.317, 0.573, 12.948], [-4.578, 4.661, 13.013], [-1.95, 9.971, 13.101], [-3.152, 7.22, 13.141], [2.321, 5.671, 13.09], [1.074, 3.092, 13.144], [-3.831, 14.491, 13.337], [-5.001, 11.673, 13.465], [-6.494, 9.16, 13.474], [-1.764, 3.091, 13.469], [-0.65, 5.79, 13.528], [0.741, 8.281, 13.457], [-3.295, 12.475, 13.673], [-4.655, 9.774, 13.742], [-6.004, 7.198, 13.785], [0.948, 4.833, 14.35], [-2.993, 8.832, 14.457], [-4.328, 6.171, 14.483], [-1.689, 11.555, 14.496], [-0.018, 10.574, 15.241], [-2.74, 5.224, 15.404], [-1.39, 7.93, 15.409], [-4.136, 14.671, 15.422], [-5.494, 12.013, 15.466], [-6.8, 9.325, 15.505], [0.533, 8.548, 15.544], [-2.148, 3.212, 15.58], [-0.924, 5.959, 15.661], [-1.503, 13.138, 15.8], [-4.162, 7.793, 15.824], [-2.816, 10.451, 15.818], [1.054, 6.491, 15.706], [2.422, 9.217, 15.742], [-0.25, 3.91, 15.763], [2.7, 5.602, 16.736], [0.009, 0.23, 16.736], [1.354, 2.926, 16.758], [-3.671, 12.649, 17.651], [-6.353, 7.3, 17.65], [-5.012, 9.981, 17.69], [0.308, 8.712, 17.682], [-2.388, 3.353, 17.688], [-1.042, 6.043, 17.722], [-3.096, 10.629, 17.884], [-1.762, 13.302, 17.88], [-4.442, 7.956, 17.892], [2.826, 7.212, 18.024], [0.151, 1.863, 18.036], [1.498, 4.545, 18.048], [-2.53, 8.608, 18.094], [-1.19, 11.285, 18.081], [-3.866, 5.932, 18.091], [-0.889, 7.66, 19.01], [0.438, 10.321, 19.002], [-2.237, 4.966, 19.009], [0.731, 6.698, 19.962], [2.061, 9.367, 19.958], [-0.599, 4.025, 19.921], [-3.304, 10.766, 19.973], [-1.968, 13.448, 19.969], [-4.639, 8.104, 19.977], [1.308, 4.676, 20.144], [2.64, 7.356, 20.137], [-0.038, 2.009, 20.125], [-0.761, 9.268, 20.331], [-3.431, 3.909, 20.328], [-2.102, 6.596, 20.319], [-6.141, 10.679, 20.315], [-4.804, 13.361, 20.297], [-7.484, 8.01, 20.304], [-4.503, 9.723, 21.275], [-3.171, 12.395, 21.246], [-5.856, 7.051, 21.253]]}, "structure_relaxed_in_r2scan": {"lattice_angstrom": [[4.012, 8.024, 0.0], [-8.024, 8.024, 0.0], [1.277, -4.637, 37.663]], "species": ["Ti", "Ti", "Ti", "Ti", "Ti", "Ti", "N", "N", "N", "Ti", "Ti", "Ti", "Ti", "Ti", "Ti", "N", "N", "N", "Ti", "Ti", "Ti", "Ti", "Ti", "N", "N", "N", "Ti", "N", "Ti", "Ti", "Ti", "Ti", "Ti", "Ti", "P", "P", "P", "P", "P", "P", "In", "In", "In", "In", "In", "In", "P", "P", "P", "P", "P", "P", "Al", "Al", "Al", "Al", "Al", "Al", "P", "P", "P", "P", "P", "P", "In", "In", "In", "In", "In", "In", "P", "P", "P", "P", "P", "P", "Al", "Al", "Al", "Al", "Al", "Al", "P", "P", "P", "P", "P", "P", "In", "In", "In", "In", "In", "In", "P", "P", "P", "P", "P", "P", "Al", "Al", "Al", "Al", "Al", "Al", "P", "P", "P", "P", "P", "P", "In", "In", "In", "In", "In", "In", "P", "P", "P", "P", "P", "P", "Al", "Al", "Al", "Al", "Al", "Al", "P", "P", "P", "Ti", "P", "P", "P", "N", "P", "Ti", "Ti", "Ti", "Ti", "Ti", "Ti", "N", "N", "N", "Ti", "Ti", "Ti", "Ti", "Ti", "Ti", "N", "N", "N", "N", "Ti", "Ti", "Ti", "Ti", "Ti", "Ti", "N", "N", "N", "Ti", "Ti", "Ti", "Ti", "Ti", "Ti", "N", "N", "N", "Ti", "Ti", "Ti", "Ti", "Ti", "Ti", "N", "N", "N", "Ti", "Ti", "Ti", "Ti", "Ti", "Ti", "N", "N", "N", "Ti", "Ti", "Ti", "Ti", "Ti", "Ti", "N", "N", "N", "Ti", "Ti", "Ti", "Ti", "Ti", "Ti", "N", "N", "N"], "cartesian_positions_angstrom": [[-5.578, 10.848, -15.599], [-6.922, 8.158, -15.561], [-4.25, 13.477, -15.555], [-1.732, 6.934, -15.505], [-0.337, 9.647, -15.489], [-3.037, 4.256, -15.478], [-3.686, 11.488, -15.313], [-2.388, 14.167, -15.298], [-5.037, 8.826, -15.295], [0.996, 5.37, -15.163], [-0.353, 2.693, -15.154], [2.357, 8.038, -15.13], [-1.807, 12.163, -15.09], [-3.15, 9.512, -15.088], [-4.541, 6.803, -14.942], [-1.448, 8.52, -14.272], [-2.826, 5.865, -14.141], [-0.168, 11.19, -14.096], [-1.178, 4.882, -13.332], [0.166, 7.594, -13.373], [-2.799, 14.256, -13.249], [-5.287, 9.093, -13.282], [-3.916, 11.617, -13.21], [2.0, 8.265, -13.086], [-0.594, 2.894, -13.109], [0.655, 5.576, -13.097], [1.508, 10.289, -13.196], [-3.427, 9.63, -13.035], [-2.713, 7.646, -12.911], [1.221, 3.602, -12.85], [-1.452, 10.108, -12.867], [-0.189, 0.962, -12.758], [-4.073, 4.799, -12.884], [2.488, 6.293, -12.708], [-4.866, 7.038, -12.186], [-2.096, 12.14, -11.581], [-2.41, 4.229, -11.289], [-5.253, 12.224, -11.154], [-3.804, 15.36, -11.085], [-0.947, 8.138, -11.23], [-6.249, 9.901, -10.308], [2.032, 9.941, -10.086], [2.188, 6.163, -9.646], [-1.972, 6.215, -9.769], [-1.986, 10.14, -9.774], [-2.189, 13.859, -9.648], [-4.174, 9.956, -8.499], [0.006, 2.001, -8.388], [-4.045, 6.066, -8.306], [0.058, 6.035, -8.259], [0.088, 10.075, -8.323], [-4.017, 13.974, -7.919], [0.021, 3.966, -7.032], [-4.032, 8.072, -7.028], [0.029, 0.078, -6.945], [0.008, 8.075, -6.992], [-4.062, 11.858, -6.95], [-3.975, 4.023, -6.997], [-1.998, 12.009, -5.711], [-5.995, 8.042, -5.671], [1.974, 3.984, -5.667], [2.008, 8.043, -5.685], [-1.977, 4.022, -5.703], [-2.016, 8.032, -5.719], [-2.006, 10.03, -4.14], [-6.018, 6.018, -4.14], [-6.018, 10.03, -4.14], [2.006, 6.018, -4.14], [2.006, 10.03, -4.14], [-2.006, 6.018, -4.14], [0.0, 10.03, -2.588], [-4.012, 6.018, -2.588], [-4.012, 10.03, -2.588], [-4.012, 14.041, -2.588], [0.0, 2.006, -2.588], [0.0, 6.018, -2.588], [0.0, 12.035, -1.294], [-4.012, 8.024, -1.294], [-4.012, 12.035, -1.294], [0.0, 0.0, -1.294], [0.0, 4.012, -1.294], [0.0, 8.024, -1.294], [-2.006, 12.035, 0.0], [-6.018, 8.024, 0.0], [2.006, 4.012, 0.0], [2.006, 8.024, 0.0], [-2.006, 4.012, 0.0], [-2.006, 8.024, 0.0], [-2.006, 10.03, 1.552], [-6.018, 6.018, 1.552], [-6.018, 10.03, 1.552], [2.006, 6.018, 1.552], [2.006, 10.03, 1.552], [-2.006, 6.018, 1.552], [0.0, 10.03, 3.104], [-4.012, 6.018, 3.104], [-4.012, 10.03, 3.104], [-4.012, 14.041, 3.104], [0.0, 2.006, 3.104], [0.0, 6.018, 3.104], [0.0, 12.035, 4.398], [-4.012, 8.024, 4.398], [-4.012, 12.035, 4.398], [0.0, 0.0, 4.398], [0.0, 4.012, 4.398], [0.0, 8.024, 4.398], [-2.003, 12.024, 5.714], [-6.033, 8.024, 5.695], [2.01, 4.032, 5.714], [1.998, 8.002, 5.718], [-2.002, 4.013, 5.644], [-2.0, 8.066, 5.691], [-1.897, 6.019, 7.173], [1.924, 10.059, 7.198], [-5.977, 6.022, 7.242], [-6.091, 10.03, 7.239], [-1.957, 10.04, 7.311], [1.924, 6.011, 7.332], [-3.914, 5.938, 8.694], [-4.066, 9.914, 8.763], [-0.123, 2.085, 8.783], [-3.964, 14.039, 8.837], [-0.061, 5.875, 8.866], [0.06, 10.093, 8.928], [-4.248, 11.911, 9.969], [0.147, 7.92, 9.992], [-3.639, 7.904, 9.985], [3.848, 8.175, 10.03], [-4.07, 4.127, 10.248], [-0.415, 3.603, 10.645], [1.78, 4.227, 11.091], [-1.719, 8.266, 11.324], [-2.364, 11.801, 11.44], [-3.188, 14.187, 11.442], [2.026, 7.467, 11.429], [-5.037, 7.005, 11.625], [-2.202, 4.958, 11.837], [-0.464, 2.352, 12.119], [0.385, 10.382, 12.552], [-0.205, 0.556, 12.934], [-4.488, 4.663, 12.99], [-1.856, 9.962, 13.129], [-3.052, 7.227, 13.135], [2.387, 5.644, 13.1], [1.167, 3.063, 13.113], [-3.76, 14.482, 13.326], [-4.935, 11.693, 13.486], [-6.411, 9.164, 13.489], [-1.642, 3.076, 13.49], [-0.549, 5.797, 13.566], [0.869, 8.276, 13.503], [-3.208, 12.467, 13.746], [-4.581, 9.803, 13.836], [-5.932, 7.194, 13.85], [1.018, 4.816, 14.388], [-2.896, 8.831, 14.458], [-4.231, 6.176, 14.486], [-1.565, 11.548, 14.501], [0.086, 10.56, 15.212], [-2.628, 5.242, 15.332], [-1.287, 7.907, 15.359], [-4.115, 14.718, 15.388], [-5.456, 12.053, 15.479], [-6.802, 9.355, 15.491], [0.6, 8.563, 15.554], [-2.083, 3.237, 15.574], [-0.827, 5.96, 15.67], [-1.359, 13.114, 15.8], [-4.024, 7.776, 15.828], [-2.657, 10.424, 15.835], [1.121, 6.518, 15.77], [2.461, 9.266, 15.816], [-0.196, 3.934, 15.821], [2.757, 5.631, 16.732], [0.05, 0.264, 16.729], [1.404, 2.954, 16.752], [-3.61, 12.676, 17.54], [-6.301, 7.322, 17.533], [-4.945, 10.003, 17.54], [0.247, 8.797, 17.644], [-2.451, 3.448, 17.639], [-1.096, 6.121, 17.68], [-3.079, 10.678, 17.856], [-1.746, 13.355, 17.851], [-4.432, 8.003, 17.855], [2.921, 7.221, 18.024], [0.26, 1.866, 18.051], [1.606, 4.546, 18.065], [-2.552, 8.674, 18.173], [-1.207, 11.356, 18.165], [-3.885, 5.998, 18.16], [-0.906, 7.729, 18.976], [0.425, 10.389, 18.968], [-2.251, 5.033, 18.982], [0.72, 6.762, 19.827], [2.051, 9.432, 19.818], [-0.608, 4.083, 19.794], [-3.449, 10.898, 19.905], [-2.105, 13.575, 19.904], [-4.79, 8.236, 19.9], [1.261, 4.758, 20.121], [2.585, 7.437, 20.103], [-0.087, 2.09, 20.102], [-0.729, 9.323, 20.306], [-3.405, 3.955, 20.308], [-2.082, 6.648, 20.282], [-6.235, 10.781, 20.405], [-4.891, 13.466, 20.379], [-7.584, 8.112, 20.391], [-4.587, 9.825, 21.228], [-3.253, 12.498, 21.214], [-5.939, 7.153, 21.206]]}}, {"contact_face": "(111)", "contact_strains_percent": [3.7, -3.6], "area_angstrom2": 96.6, "formula": "Al24In24N33P55Ti73", "electron_barrier_eV": 1.05, "hole_barrier_eV": 1.18, "interface_energy_J_per_m2": 0.92, "rough_electron_barriers_at_the_semiconductors_upper_and_lower_faces_from_the_field_in_its_middle_eV": [0.96, 1.13], "k_mesh": [6, 2, 1], "largest_force_eV_per_angstrom": 0.057, "relaxation_settled": true, "thickest_mixed_layer_angstrom": 1.0, "contact_atoms": 106, "contact_atoms_over_3.6_angstrom_from_the_semiconductors": 68, "structure_from_the_learned_potential": {"lattice_angstrom": [[4.012, 4.012, 0.0], [-12.035, 12.035, 0.0], [-2.861, 5.814, 37.911]], "species": ["Ti", "Ti", "Ti", "Ti", "Ti", "Ti", "N", "N", "N", "Ti", "Ti", "Ti", "Ti", "Ti", "Ti", "N", "N", "N", "Ti", "Ti", "Ti", "Ti", "N", "N", "N", "Ti", "Ti", "Ti", "Ti", "Ti", "Ti", "Ti", "Ti", "P", "P", "P", "P", "Ti", "P", "P", "P", "In", "In", "In", "In", "In", "In", "P", "P", "P", "P", "P", "P", "Al", "Al", "Al", "Al", "Al", "Al", "P", "P", "P", "P", "P", "P", "In", "In", "In", "In", "In", "In", "P", "P", "P", "P", "P", "P", "Al", "Al", "Al", "Al", "Al", "Al", "P", "P", "P", "P", "P", "P", "In", "In", "In", "In", "In", "In", "P", "P", "P", "P", "P", "P", "Al", "Al", "Al", "Al", "Al", "Al", "P", "P", "P", "P", "P", "P", "In", "In", "In", "In", "In", "In", "P", "P", "P", "P", "P", "P", "Al", "Al", "Al", "Al", "Al", "Al", "P", "P", "P", "P", "P", "P", "Ti", "Ti", "Ti", "Ti", "Ti", "Ti", "Ti", "Ti", "N", "N", "N", "Ti", "Ti", "Ti", "Ti", "N", "N", "N", "Ti", "Ti", "Ti", "Ti", "Ti", "Ti", "N", "N", "N", "Ti", "Ti", "Ti", "Ti", "Ti", "Ti", "N", "N", "N", "Ti", "Ti", "Ti", "Ti", "Ti", "Ti", "N", "N", "N", "Ti", "Ti", "Ti", "Ti", "Ti", "Ti", "N", "N", "N", "Ti", "Ti", "Ti", "Ti", "Ti", "Ti", "N", "N", "N", "Ti", "Ti", "Ti", "Ti", "Ti", "Ti", "N", "N", "N"], "cartesian_positions_angstrom": [[-7.374, 9.358, -15.752], [-6.103, 6.62, -15.745], [-8.878, 12.053, -15.758], [-0.675, 7.969, -15.668], [0.535, 5.306, -15.645], [2.001, 2.717, -15.636], [-9.356, 9.958, -15.694], [-2.645, 8.591, -15.557], [0.039, 3.259, -15.481], [-7.322, 14.506, -15.459], [-1.941, 3.783, -15.387], [-3.184, 6.53, -15.38], [-5.891, 11.922, -15.4], [-0.436, 1.206, -15.349], [-4.622, 9.219, -15.316], [-6.207, 8.302, -14.442], [-8.901, 13.676, -14.342], [0.507, 6.919, -14.287], [-9.195, 10.08, -13.727], [-2.442, 8.536, -13.538], [-3.802, 11.47, -13.57], [0.202, 3.311, -13.396], [-3.116, 6.572, -13.34], [-0.259, 1.291, -13.3], [-5.704, 12.063, -13.331], [-1.133, 6.134, -13.236], [-7.583, 12.713, -13.179], [-10.386, 12.753, -13.184], [-3.579, 4.622, -13.113], [-5.009, 7.28, -13.089], [1.851, 5.932, -13.05], [3.143, 3.331, -13.006], [-6.431, 10.033, -12.968], [-4.231, 9.424, -12.464], [-6.897, 14.616, -11.848], [-1.631, 4.012, -11.824], [-8.436, 11.16, -11.644], [-5.066, 12.757, -11.476], [-1.166, 8.133, -11.405], [1.466, 4.187, -11.393], [-6.761, 8.01, -11.338], [-10.003, 13.82, -10.333], [-1.83, 6.012, -9.967], [-6.091, 10.508, -9.866], [-1.967, 2.187, -9.85], [-5.991, 6.03, -9.814], [-6.221, 13.679, -9.23], [0.115, 1.991, -8.449], [-3.889, 6.065, -8.382], [-4.028, 9.988, -8.313], [0.059, 6.051, -8.282], [-8.387, 14.047, -8.207], [-7.974, 10.05, -8.143], [0.045, 3.98, -7.067], [-0.085, 0.058, -7.038], [-3.962, 4.057, -7.021], [-3.946, 8.025, -7.004], [-3.95, 11.993, -6.959], [-8.129, 12.056, -6.891], [-6.019, 12.04, -5.707], [-10.143, 12.025, -5.668], [-1.952, 8.036, -5.706], [-5.953, 8.004, -5.689], [1.98, 4.027, -5.688], [-1.958, 4.012, -5.732], [-6.018, 10.03, -4.14], [-6.018, 14.041, -4.14], [-2.006, 6.018, -4.14], [-2.006, 10.03, -4.14], [-10.03, 14.041, -4.14], [2.006, 6.018, -4.14], [-4.012, 10.03, -2.588], [-8.024, 10.03, -2.588], [0.0, 6.018, -2.588], [-4.012, 6.018, -2.588], [-8.024, 14.041, -2.588], [0.0, 2.006, -2.588], [-4.012, 12.035, -1.294], [-8.024, 12.035, -1.294], [0.0, 8.024, -1.294], [-4.012, 8.024, -1.294], [0.0, 0.0, -1.294], [0.0, 4.012, -1.294], [-6.018, 12.035, 0.0], [-10.03, 12.035, 0.0], [-2.006, 8.024, 0.0], [-6.018, 8.024, 0.0], [2.006, 4.012, 0.0], [-2.006, 4.012, 0.0], [-6.018, 10.03, 1.552], [-6.018, 14.041, 1.552], [-2.006, 6.018, 1.552], [-2.006, 10.03, 1.552], [-10.03, 14.041, 1.552], [2.006, 6.018, 1.552], [-4.012, 10.03, 3.104], [-8.024, 10.03, 3.104], [0.0, 6.018, 3.104], [-4.012, 6.018, 3.104], [-8.024, 14.041, 3.104], [0.0, 2.006, 3.104], [-4.012, 12.035, 4.398], [-8.024, 12.035, 4.398], [0.0, 8.024, 4.398], [-4.012, 8.024, 4.398], [0.0, 0.0, 4.398], [0.0, 4.012, 4.398], [-6.05, 11.955, 5.703], [-10.058, 11.968, 5.73], [-1.984, 8.12, 5.671], [-6.025, 8.047, 5.721], [2.014, 3.98, 5.691], [-1.979, 4.035, 5.675], [-1.851, 6.105, 7.141], [-1.923, 2.01, 7.172], [1.94, 1.967, 7.232], [-6.139, 13.922, 7.263], [-5.995, 6.072, 7.318], [-6.106, 10.005, 7.363], [-3.814, 6.144, 8.666], [0.144, 6.106, 8.74], [-4.034, 10.034, 8.86], [-8.208, 9.831, 8.866], [-8.174, 13.902, 8.874], [-0.022, 2.057, 8.859], [-3.617, 4.172, 9.924], [3.78, 3.972, 10.007], [-3.708, 8.043, 10.106], [-8.559, 11.836, 10.096], [0.033, 4.158, 10.073], [-3.936, 11.878, 10.374], [-1.531, 8.328, 11.118], [-5.747, 7.66, 11.359], [1.973, 4.157, 11.508], [-10.554, 11.747, 11.561], [-1.823, 4.514, 11.573], [-7.019, 11.186, 11.676], [-2.248, 9.684, 13.063], [-0.959, 6.939, 13.035], [-7.323, 8.62, 13.093], [0.168, 4.201, 13.065], [-10.129, 13.852, 13.13], [-8.906, 11.062, 13.147], [-2.023, 2.488, 13.2], [-7.199, 13.421, 13.27], [-0.039, 2.208, 13.277], [-5.232, 13.094, 13.377], [-2.779, 7.551, 13.418], [-4.626, 8.1, 13.441], [3.656, 4.175, 13.405], [-5.573, 11.039, 13.481], [-3.258, 5.509, 13.483], [0.392, 5.875, 14.265], [-8.829, 12.7, 14.326], [-6.22, 7.347, 14.421], [0.038, 2.3, 15.323], [-5.196, 13.086, 15.404], [-2.556, 7.659, 15.406], [-1.114, 5.06, 15.401], [-3.714, 10.468, 15.449], [-10.392, 11.838, 15.438], [3.646, 4.264, 15.489], [-3.086, 5.567, 15.516], [-5.67, 11.021, 15.557], [1.633, 4.75, 15.542], [0.465, 7.5, 15.641], [-7.641, 11.549, 15.645], [-8.81, 14.268, 15.67], [-5.028, 6.178, 15.671], [-6.181, 8.974, 15.741], [0.094, 3.945, 16.642], [-9.218, 10.704, 16.702], [-2.556, 9.334, 16.71], [-2.938, 5.682, 17.596], [-0.267, 0.353, 17.57], [-5.574, 11.076, 17.629], [-1.469, 3.087, 17.651], [-6.785, 13.827, 17.701], [-4.123, 8.454, 17.707], [-3.431, 3.63, 17.764], [-8.756, 14.358, 17.79], [-6.077, 9.014, 17.831], [-1.373, 8.204, 17.951], [1.3, 2.839, 17.894], [-8.034, 9.573, 17.971], [0.092, 5.598, 17.964], [-9.239, 12.317, 18.019], [-6.58, 6.956, 18.049], [-0.268, 1.98, 18.915], [-5.599, 12.701, 18.969], [-2.942, 7.344, 18.957], [-3.308, 3.726, 19.869], [-8.622, 14.425, 19.879], [-5.944, 9.062, 19.918], [2.172, 5.13, 19.915], [-7.173, 11.798, 19.951], [-4.505, 6.476, 19.97], [0.208, 5.695, 20.054], [-9.137, 12.374, 20.098], [-6.461, 7.02, 20.144], [-1.759, 6.239, 20.203], [-11.108, 12.937, 20.214], [-4.41, 11.585, 20.248], [-0.31, 3.651, 20.22], [-9.664, 10.321, 20.313], [-2.948, 8.986, 20.333], [3.373, 4.033, 21.216], [-5.988, 10.693, 21.235], [-3.329, 5.377, 21.216]]}, "structure_relaxed_in_r2scan": {"lattice_angstrom": [[4.012, 4.012, 0.0], [-12.035, 12.035, 0.0], [-2.75, 5.826, 37.918]], "species": ["Ti", "Ti", "Ti", "Ti", "Ti", "Ti", "N", "N", "N", "Ti", "Ti", "Ti", "Ti", "Ti", "Ti", "N", "N", "N", "Ti", "Ti", "Ti", "Ti", "N", "N", "N", "Ti", "Ti", "Ti", "Ti", "Ti", "Ti", "Ti", "Ti", "P", "P", "P", "P", "Ti", "P", "P", "P", "In", "In", "In", "In", "In", "In", "P", "P", "P", "P", "P", "P", "Al", "Al", "Al", "Al", "Al", "Al", "P", "P", "P", "P", "P", "P", "In", "In", "In", "In", "In", "In", "P", "P", "P", "P", "P", "P", "Al", "Al", "Al", "Al", "Al", "Al", "P", "P", "P", "P", "P", "P", "In", "In", "In", "In", "In", "In", "P", "P", "P", "P", "P", "P", "Al", "Al", "Al", "Al", "Al", "Al", "P", "P", "P", "P", "P", "P", "In", "In", "In", "In", "In", "In", "P", "P", "P", "P", "P", "P", "Al", "Al", "Al", "Al", "Al", "Al", "P", "P", "P", "P", "P", "P", "Ti", "Ti", "Ti", "Ti", "Ti", "Ti", "Ti", "Ti", "N", "N", "N", "Ti", "Ti", "Ti", "Ti", "N", "N", "N", "Ti", "Ti", "Ti", "Ti", "Ti", "Ti", "N", "N", "N", "Ti", "Ti", "Ti", "Ti", "Ti", "Ti", "N", "N", "N", "Ti", "Ti", "Ti", "Ti", "Ti", "Ti", "N", "N", "N", "Ti", "Ti", "Ti", "Ti", "Ti", "Ti", "N", "N", "N", "Ti", "Ti", "Ti", "Ti", "Ti", "Ti", "N", "N", "N", "Ti", "Ti", "Ti", "Ti", "Ti", "Ti", "N", "N", "N"], "cartesian_positions_angstrom": [[-7.382, 9.348, -15.725], [-6.168, 6.588, -15.759], [-8.948, 12.015, -15.775], [-0.678, 7.998, -15.662], [0.434, 5.294, -15.647], [1.972, 2.709, -15.631], [-9.38, 9.938, -15.685], [-2.657, 8.562, -15.565], [0.006, 3.237, -15.493], [-7.368, 14.454, -15.475], [-1.984, 3.693, -15.425], [-3.12, 6.488, -15.386], [-5.879, 11.891, -15.396], [-0.44, 1.172, -15.359], [-4.641, 9.139, -15.38], [-6.216, 8.275, -14.453], [-8.936, 13.656, -14.343], [0.468, 6.9, -14.293], [-9.2, 10.028, -13.713], [-2.458, 8.509, -13.532], [-3.811, 11.426, -13.572], [0.162, 3.284, -13.394], [-3.099, 6.56, -13.351], [-0.279, 1.26, -13.334], [-5.716, 12.018, -13.339], [-1.11, 6.126, -13.142], [-7.616, 12.669, -13.216], [-10.405, 12.714, -13.226], [-3.548, 4.614, -13.123], [-5.018, 7.248, -13.107], [1.841, 5.915, -13.093], [3.14, 3.313, -12.985], [-6.428, 10.002, -12.988], [-4.233, 9.39, -12.44], [-6.91, 14.556, -11.836], [-1.636, 3.943, -11.776], [-8.429, 11.115, -11.632], [-5.146, 12.668, -11.48], [-1.153, 8.22, -11.422], [1.425, 4.237, -11.399], [-6.782, 7.948, -11.35], [-9.961, 13.864, -10.359], [-1.861, 6.037, -10.016], [-6.084, 10.47, -9.86], [-1.968, 2.182, -9.826], [-6.006, 6.045, -9.746], [-6.166, 13.594, -9.186], [0.135, 1.987, -8.464], [-3.876, 6.066, -8.372], [-4.043, 9.985, -8.27], [0.028, 6.058, -8.303], [-8.357, 14.044, -8.209], [-7.944, 10.058, -8.103], [0.051, 3.98, -7.076], [-0.063, 0.049, -7.045], [-3.964, 4.053, -7.017], [-3.947, 8.017, -6.984], [-3.948, 11.998, -6.944], [-8.116, 12.063, -6.881], [-6.014, 12.046, -5.69], [-10.133, 12.03, -5.663], [-1.948, 8.035, -5.695], [-5.953, 8.003, -5.674], [1.99, 4.031, -5.695], [-1.955, 4.012, -5.732], [-6.018, 10.03, -4.14], [-6.018, 14.041, -4.14], [-2.006, 6.018, -4.14], [-2.006, 10.03, -4.14], [-10.03, 14.041, -4.14], [2.006, 6.018, -4.14], [-4.012, 10.03, -2.588], [-8.024, 10.03, -2.588], [0.0, 6.018, -2.588], [-4.012, 6.018, -2.588], [-8.024, 14.041, -2.588], [0.0, 2.006, -2.588], [-4.012, 12.035, -1.294], [-8.024, 12.035, -1.294], [0.0, 8.024, -1.294], [-4.012, 8.024, -1.294], [0.0, 0.0, -1.294], [0.0, 4.012, -1.294], [-6.018, 12.035, 0.0], [-10.03, 12.035, 0.0], [-2.006, 8.024, 0.0], [-6.018, 8.024, 0.0], [2.006, 4.012, 0.0], [-2.006, 4.012, 0.0], [-6.018, 10.03, 1.552], [-6.018, 14.041, 1.552], [-2.006, 6.018, 1.552], [-2.006, 10.03, 1.552], [-10.03, 14.041, 1.552], [2.006, 6.018, 1.552], [-4.012, 10.03, 3.104], [-8.024, 10.03, 3.104], [0.0, 6.018, 3.104], [-4.012, 6.018, 3.104], [-8.024, 14.041, 3.104], [0.0, 2.006, 3.104], [-4.012, 12.035, 4.398], [-8.024, 12.035, 4.398], [0.0, 8.024, 4.398], [-4.012, 8.024, 4.398], [0.0, 0.0, 4.398], [0.0, 4.012, 4.398], [-6.05, 11.948, 5.704], [-10.059, 11.968, 5.73], [-1.984, 8.133, 5.671], [-6.028, 8.053, 5.725], [2.01, 3.992, 5.686], [-1.982, 4.051, 5.68], [-1.856, 6.124, 7.151], [-1.938, 2.019, 7.173], [1.931, 1.977, 7.223], [-6.144, 13.913, 7.262], [-6.02, 6.085, 7.325], [-6.129, 10.0, 7.379], [-3.831, 6.194, 8.664], [0.139, 6.148, 8.756], [-4.051, 10.051, 8.884], [-8.232, 9.832, 8.888], [-8.187, 13.917, 8.859], [-0.034, 2.082, 8.849], [-3.614, 4.238, 9.922], [3.791, 3.991, 9.985], [-3.729, 8.069, 10.143], [-8.591, 11.86, 10.089], [0.032, 4.187, 10.074], [-4.02, 11.874, 10.432], [-1.516, 8.277, 11.148], [-5.791, 7.688, 11.352], [1.979, 4.045, 11.463], [-10.581, 11.725, 11.572], [-1.82, 4.524, 11.596], [-7.018, 11.283, 11.635], [-2.274, 9.65, 13.058], [-0.987, 6.872, 13.065], [-7.342, 8.574, 13.166], [0.219, 4.174, 13.042], [-10.146, 13.81, 13.152], [-8.906, 11.058, 13.119], [-2.028, 2.57, 13.279], [-7.204, 13.453, 13.326], [-0.058, 2.217, 13.29], [-5.232, 13.102, 13.353], [-2.81, 7.541, 13.377], [-4.664, 8.089, 13.436], [3.6, 4.191, 13.389], [-5.603, 11.031, 13.452], [-3.291, 5.509, 13.472], [0.385, 5.862, 14.249], [-8.837, 12.697, 14.316], [-6.224, 7.34, 14.444], [0.014, 2.295, 15.33], [-5.235, 13.075, 15.394], [-2.577, 7.657, 15.381], [-1.118, 5.075, 15.389], [-3.721, 10.464, 15.434], [-10.397, 11.858, 15.431], [3.635, 4.258, 15.476], [-3.1, 5.562, 15.509], [-5.679, 11.011, 15.543], [1.619, 4.742, 15.515], [0.467, 7.504, 15.644], [-7.657, 11.536, 15.605], [-8.809, 14.267, 15.678], [-5.043, 6.171, 15.647], [-6.174, 8.985, 15.738], [0.102, 3.944, 16.641], [-9.216, 10.708, 16.686], [-2.548, 9.33, 16.691], [-2.965, 5.679, 17.59], [-0.297, 0.351, 17.571], [-5.594, 11.074, 17.621], [-1.436, 3.107, 17.687], [-6.747, 13.854, 17.723], [-4.093, 8.474, 17.718], [-3.415, 3.624, 17.756], [-8.732, 14.355, 17.775], [-6.06, 9.008, 17.818], [-1.371, 8.161, 17.91], [1.31, 2.802, 17.871], [-8.026, 9.544, 17.93], [0.162, 5.591, 17.962], [-9.167, 12.314, 18.008], [-6.518, 6.952, 18.038], [-0.229, 1.981, 18.919], [-5.56, 12.702, 18.958], [-2.912, 7.338, 18.95], [-3.316, 3.72, 19.857], [-8.633, 14.428, 19.857], [-5.959, 9.065, 19.9], [2.237, 5.158, 19.939], [-7.106, 11.838, 19.977], [-4.448, 6.512, 20.001], [0.261, 5.68, 20.049], [-9.08, 12.371, 20.092], [-6.417, 7.016, 20.132], [-1.723, 6.198, 20.17], [-11.066, 12.892, 20.17], [-4.374, 11.547, 20.192], [-0.202, 3.641, 20.238], [-9.543, 10.318, 20.302], [-2.841, 8.978, 20.324], [3.441, 4.022, 21.214], [-5.907, 10.683, 21.225], [-3.27, 5.359, 21.215]]}}, {"contact_face": "(210)", "contact_strains_percent": [2.8, -6.1], "area_angstrom2": 64.4, "formula": "Al16In16N20P39Ti41", "electron_barrier_eV": 0.87, "hole_barrier_eV": 1.37, "interface_energy_J_per_m2": 0.49, "rough_electron_barriers_at_the_semiconductors_upper_and_lower_faces_from_the_field_in_its_middle_eV": [0.66, 1.07], "k_mesh": [6, 2, 1], "largest_force_eV_per_angstrom": 0.117, "relaxation_settled": true, "thickest_mixed_layer_angstrom": 2.1, "contact_atoms": 61, "contact_atoms_over_3.6_angstrom_from_the_semiconductors": 22, "structure_from_the_learned_potential": {"lattice_angstrom": [[4.012, 4.012, 0.0], [-8.024, 8.024, 0.0], [2.906, 0.96, 36.133]], "species": ["Ti", "Ti", "N", "N", "Ti", "Ti", "Ti", "Ti", "N", "N", "Ti", "P", "Ti", "Ti", "N", "N", "Ti", "Ti", "Ti", "P", "Ti", "Ti", "P", "P", "P", "In", "In", "In", "In", "P", "P", "P", "P", "Al", "Al", "Al", "Al", "P", "P", "P", "P", "In", "In", "In", "In", "P", "P", "P", "P", "Al", "Al", "Al", "Al", "P", "P", "P", "P", "In", "In", "In", "In", "P", "P", "P", "P", "Al", "Al", "Al", "Al", "P", "P", "P", "P", "In", "In", "In", "In", "P", "P", "P", "P", "Al", "Al", "Al", "Al", "P", "P", "P", "P", "Ti", "P", "N", "Ti", "P", "Ti", "Ti", "Ti", "N", "N", "Ti", "Ti", "Ti", "Ti", "N", "N", "N", "Ti", "Ti", "Ti", "Ti", "N", "N", "Ti", "Ti", "Ti", "Ti", "N", "N", "Ti", "Ti", "Ti", "Ti", "N", "N", "Ti", "Ti", "Ti", "Ti", "N", "N", "Ti", "Ti"], "cartesian_positions_angstrom": [[-0.772, 4.431, -15.804], [1.192, 6.458, -15.788], [3.744, 3.94, -15.607], [-6.191, 9.852, -15.368], [-1.511, 9.108, -15.158], [-3.602, 7.234, -15.115], [-0.101, 1.742, -14.832], [1.957, 3.784, -14.76], [-1.55, 3.208, -14.378], [0.474, 5.227, -14.327], [-1.056, 6.599, -13.865], [-3.263, 10.147, -13.809], [-3.023, 4.594, -13.72], [-5.52, 9.303, -13.424], [-2.994, 6.522, -13.261], [-0.905, 8.42, -13.175], [-0.257, 3.95, -12.949], [1.832, 5.912, -12.88], [-4.97, 6.382, -12.807], [0.256, 1.638, -12.432], [-2.785, 8.236, -12.342], [-3.627, 11.427, -11.836], [1.933, 3.581, -11.802], [-2.084, 4.11, -11.417], [-5.113, 8.137, -11.191], [-2.05, 6.38, -9.983], [-1.906, 9.568, -9.909], [1.867, 5.984, -9.917], [-5.989, 10.012, -9.632], [-0.082, 6.015, -8.308], [-0.102, 1.998, -8.324], [-3.987, 5.994, -8.297], [-3.882, 10.098, -8.265], [-4.008, 8.013, -7.015], [0.022, 8.018, -6.997], [-0.034, 4.028, -7.016], [0.016, 0.034, -6.956], [-2.001, 8.021, -5.704], [-5.998, 8.042, -5.691], [1.988, 4.008, -5.716], [-2.002, 4.0, -5.685], [-2.006, 6.018, -4.14], [-2.006, 10.03, -4.14], [2.006, 2.006, -4.14], [2.006, 6.018, -4.14], [0.0, 6.018, -2.588], [-4.012, 6.018, -2.588], [-4.012, 10.03, -2.588], [0.0, 2.006, -2.588], [0.0, 8.024, -1.294], [-4.012, 8.024, -1.294], [0.0, 0.0, -1.294], [0.0, 4.012, -1.294], [-2.006, 8.024, 0.0], [-6.018, 8.024, 0.0], [2.006, 4.012, 0.0], [-2.006, 4.012, 0.0], [-2.006, 6.018, 1.552], [-2.006, 10.03, 1.552], [2.006, 2.006, 1.552], [2.006, 6.018, 1.552], [0.0, 6.018, 3.104], [-4.012, 6.018, 3.104], [-4.012, 10.03, 3.104], [0.0, 2.006, 3.104], [0.0, 8.024, 4.398], [-4.012, 8.024, 4.398], [0.0, 0.0, 4.398], [0.0, 4.012, 4.398], [-2.02, 8.026, 5.709], [-6.012, 8.027, 5.723], [2.028, 3.964, 5.698], [-2.017, 4.035, 5.678], [-1.999, 2.001, 7.152], [-2.065, 6.02, 7.251], [-2.046, 10.031, 7.257], [-5.953, 10.013, 7.312], [0.008, 5.989, 8.682], [-0.016, 2.049, 8.727], [-4.089, 5.954, 8.844], [-3.934, 9.961, 8.974], [-0.047, 4.044, 10.024], [-0.014, 0.099, 10.052], [-0.054, 7.898, 10.065], [-3.977, 7.852, 10.262], [1.947, 4.2, 11.295], [-2.072, 4.085, 11.373], [-6.068, 8.347, 11.385], [-1.87, 7.432, 11.523], [-2.326, 9.86, 11.913], [-2.08, 2.149, 12.356], [-3.721, 9.552, 13.118], [2.668, 2.677, 13.232], [-4.428, 5.905, 13.342], [0.714, 0.696, 13.486], [-1.992, 5.49, 13.597], [0.069, 7.43, 13.592], [0.849, 2.565, 14.063], [2.908, 4.452, 14.165], [-4.471, 8.095, 14.443], [-2.514, 10.019, 14.649], [-1.089, 2.484, 14.592], [0.938, 4.506, 14.63], [-6.446, 7.952, 15.086], [-0.556, 6.039, 14.965], [-2.527, 4.014, 14.994], [-3.926, 5.43, 15.736], [-1.942, 7.436, 15.787], [3.64, 3.866, 15.972], [1.605, 1.853, 15.935], [-1.829, 9.356, 16.447], [-3.864, 7.365, 16.375], [0.733, 6.754, 16.438], [-1.266, 4.755, 16.438], [-5.794, 7.313, 16.99], [-3.762, 9.259, 17.089], [0.726, 0.744, 17.454], [2.776, 2.733, 17.384], [-0.714, 2.193, 17.738], [1.299, 4.194, 17.727], [-1.187, 8.671, 18.253], [-3.171, 6.665, 18.232], [1.409, 6.087, 18.385], [-0.6, 4.089, 18.385], [-4.045, 11.558, 18.856], [-6.071, 9.576, 18.778], [-2.5, 3.966, 19.055], [-0.477, 5.977, 19.055], [-3.954, 5.422, 19.607], [-1.929, 7.407, 19.639], [-5.423, 6.935, 20.035], [-3.4, 8.852, 20.2]]}, "structure_relaxed_in_r2scan": {"lattice_angstrom": [[4.012, 4.012, 0.0], [-8.024, 8.024, 0.0], [2.863, 1.144, 36.213]], "species": ["Ti", "Ti", "N", "N", "Ti", "Ti", "Ti", "Ti", "N", "N", "Ti", "P", "Ti", "Ti", "N", "N", "Ti", "Ti", "Ti", "P", "Ti", "Ti", "P", "P", "P", "In", "In", "In", "In", "P", "P", "P", "P", "Al", "Al", "Al", "Al", "P", "P", "P", "P", "In", "In", "In", "In", "P", "P", "P", "P", "Al", "Al", "Al", "Al", "P", "P", "P", "P", "In", "In", "In", "In", "P", "P", "P", "P", "Al", "Al", "Al", "Al", "P", "P", "P", "P", "In", "In", "In", "In", "P", "P", "P", "P", "Al", "Al", "Al", "Al", "P", "P", "P", "P", "Ti", "P", "N", "Ti", "P", "Ti", "Ti", "Ti", "N", "N", "Ti", "Ti", "Ti", "Ti", "N", "N", "N", "Ti", "Ti", "Ti", "Ti", "N", "N", "Ti", "Ti", "Ti", "Ti", "N", "N", "Ti", "Ti", "Ti", "Ti", "N", "N", "Ti", "Ti", "Ti", "Ti", "N", "N", "Ti", "Ti"], "cartesian_positions_angstrom": [[-0.914, 4.471, -15.735], [1.06, 6.489, -15.728], [3.733, 3.857, -15.589], [-6.215, 9.786, -15.393], [-1.472, 8.954, -15.126], [-3.531, 7.046, -15.106], [-0.175, 1.752, -15.063], [1.828, 3.788, -15.048], [-1.596, 3.156, -14.37], [0.424, 5.157, -14.311], [-1.054, 6.487, -13.616], [-3.255, 10.092, -13.759], [-3.064, 4.512, -13.65], [-5.639, 9.416, -13.358], [-3.037, 6.451, -13.154], [-0.927, 8.346, -13.05], [-0.134, 3.737, -12.971], [1.75, 5.899, -12.883], [-4.97, 6.298, -12.703], [0.051, 1.288, -12.689], [-2.814, 8.193, -12.301], [-3.569, 11.226, -11.678], [2.031, 3.535, -11.773], [-1.958, 4.185, -11.47], [-5.165, 8.149, -11.159], [-1.992, 6.375, -9.966], [-1.893, 9.517, -9.862], [1.882, 6.004, -9.952], [-6.047, 10.034, -9.635], [-0.044, 6.021, -8.285], [-0.127, 1.999, -8.289], [-3.962, 5.977, -8.296], [-3.906, 10.096, -8.283], [-4.014, 8.009, -7.024], [0.032, 8.015, -6.978], [-0.026, 4.03, -6.995], [0.011, 0.021, -6.951], [-2.007, 8.021, -5.699], [-5.998, 8.039, -5.689], [1.992, 4.004, -5.697], [-1.998, 4.006, -5.666], [-2.006, 6.018, -4.14], [-2.006, 10.03, -4.14], [2.006, 2.006, -4.14], [2.006, 6.018, -4.14], [0.0, 6.018, -2.588], [-4.012, 6.018, -2.588], [-4.012, 10.03, -2.588], [0.0, 2.006, -2.588], [0.0, 8.024, -1.294], [-4.012, 8.024, -1.294], [0.0, 0.0, -1.294], [0.0, 4.012, -1.294], [-2.006, 8.024, 0.0], [-6.018, 8.024, 0.0], [2.006, 4.012, 0.0], [-2.006, 4.012, 0.0], [-2.006, 6.018, 1.552], [-2.006, 10.03, 1.552], [2.006, 2.006, 1.552], [2.006, 6.018, 1.552], [0.0, 6.018, 3.104], [-4.012, 6.018, 3.104], [-4.012, 10.03, 3.104], [0.0, 2.006, 3.104], [0.0, 8.024, 4.398], [-4.012, 8.024, 4.398], [0.0, 0.0, 4.398], [0.0, 4.012, 4.398], [-2.018, 8.029, 5.706], [-6.014, 8.033, 5.71], [2.025, 3.971, 5.693], [-2.017, 4.029, 5.68], [-2.003, 1.997, 7.175], [-2.06, 6.018, 7.256], [-2.035, 10.041, 7.256], [-5.956, 10.018, 7.303], [0.002, 5.99, 8.704], [-0.013, 2.065, 8.739], [-4.075, 5.985, 8.85], [-3.946, 9.982, 8.943], [-0.062, 4.046, 10.063], [0.02, 0.099, 10.038], [-0.058, 7.923, 10.055], [-3.937, 7.896, 10.257], [1.974, 4.186, 11.294], [-2.1, 4.055, 11.386], [-6.042, 8.301, 11.369], [-1.854, 7.424, 11.512], [-2.241, 9.816, 11.94], [-2.106, 2.128, 12.375], [-3.646, 9.603, 13.173], [2.701, 2.658, 13.195], [-4.347, 5.927, 13.44], [0.793, 0.674, 13.494], [-1.895, 5.433, 13.677], [0.087, 7.458, 13.693], [0.872, 2.572, 14.005], [2.962, 4.425, 14.132], [-4.402, 8.142, 14.506], [-2.394, 9.995, 14.688], [-1.028, 2.442, 14.56], [0.984, 4.49, 14.565], [-6.397, 7.937, 15.093], [-0.483, 6.011, 15.025], [-2.456, 3.971, 15.038], [-3.848, 5.405, 15.882], [-1.846, 7.397, 15.931], [3.631, 3.905, 15.997], [1.588, 1.896, 15.964], [-1.773, 9.357, 16.516], [-3.809, 7.359, 16.436], [0.826, 6.695, 16.455], [-1.162, 4.677, 16.45], [-5.759, 7.331, 16.984], [-3.738, 9.284, 17.032], [0.745, 0.766, 17.441], [2.783, 2.751, 17.388], [-0.679, 2.192, 17.936], [1.338, 4.193, 17.93], [-1.273, 8.805, 18.407], [-3.264, 6.796, 18.382], [1.394, 6.14, 18.464], [-0.614, 4.135, 18.452], [-3.946, 11.496, 18.819], [-5.969, 9.508, 18.749], [-2.56, 4.072, 19.004], [-0.546, 6.074, 19.008], [-3.984, 5.494, 19.752], [-1.978, 7.479, 19.774], [-5.467, 7.021, 20.24], [-3.445, 8.945, 20.42]]}}], "notes_on_the_results": {"notes": ["in cells 1, 2, 3 and 4 the two interfaces together are rich in the semiconductor's anions, as the search could choose among a face's endings and add atoms; a real contact with fewer to draw on could have another barrier", "in 1 of its 4 cells the two crystals have mixed, so the interface isn't abrupt: the barrier there is that of the mixed layer found, and not of the contact's own crystal and face, and the interface energy includes the heat of that reaction, as far as this thin cell and short search let it go", "the search could add or remove atoms at the chemical potentials given, as if from a reservoir, and the interface energy includes what that gained; had the two crystals been their only source, with pure elements left over or the alloy's proportions shifted, the same cells would give 1.16 J/m², or less if those elements reacted in turn", "along (001) this ordered alloy is a stack of pure planes, and the search tried only three of each face's four endings, so which parent compound's layer meets the contact, and a surplus of up to a plane, may come from that limit or from only a slight preference"]}, "run_times": ["structure search with the learned potential PET-MAD, 7 runs (130 to 221 atoms): 710 to 1,221 s each on 16 vCPUs (AMD EPYC).", "r²SCAN relaxation in our DFT code, 4 runs (130 to 212 atoms): 121 to 799 s each on 16 vCPUs (AMD EPYC, Intel Xeon).", "r²SCAN single point in our DFT code (130 atoms): 417 s on 16 vCPUs (AMD EPYC).", "r²SCAN single point in our DFT code, 2 runs (209 to 212 atoms): 190 to 290 s each on 60 vCPUs (AMD EPYC, Intel Xeon).", "r²SCAN single point in our DFT code (132 atoms): 119 s on 16 vCPUs (AMD EPYC)."]}